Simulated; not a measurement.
{"formula": "La3Au3Zn8", "space_group": "C2/m", "property": "Bader charges", "method": {"name": "r²SCAN, with Bader's analysis of the density", "program": "our DFT code", "known_error": "In our tests on over 100 crystals, our DFT code's and VASP's mean charges of an element differed by 0.01 e in the median, and by about 0.3 e at most, in perchlorates, where our DFT code's match a calculation with all the electrons."}, "notes": ["Sites are numbered by element in the order of the structure's list, and are given only where an element's atoms differ by 0.05 e or more.", "A Bader charge is not an oxidation state: in a salt it's usually smaller, and in an alloy it also counts how the atoms share the space.", "Our own script averages the atoms' charges, and gives any maximum of the density on a bond between two like atoms of a non-metal or metalloid to those atoms.", "Electrons between the atoms, as in an electride, count as an atom's unless the density has a maximum there.", "The values leave out spin–orbit coupling."], "values": {"mean_charges_e": {"La": 1.49, "Au": -1.22, "Zn": -0.1}, "charges_of_unlike_sites_e": {"La1": 1.53, "La2": 1.47, "Au1": -1.16, "Au2": -1.25, "Zn1": -0.29, "Zn2": 0.1, "Zn3": -0.33, "Zn4": 0.11}, "mean_basin_volumes_Å3": {"La": 21.9, "Au": 25.7, "Zn": 16.6}}, "structure": {"cell": {"a": 16.018, "b": 4.49, "c": 9.186, "beta": 123.43}, "sites": [["La", "2a", 0, 0, 0], ["La", "4i", 0.296, 0, 0.3029], ["Au", "2c", 0, 0, 0.5], ["Au", "4i", 0.3443, 0, 0.9849], ["Zn", "4i", 0.1341, 0, 0.4147], ["Zn", "4i", 0.1369, 0, 0.846], ["Zn", "4i", 0.3396, 0, 0.692], ["Zn", "4i", 0.4992, 0, 0.6847]], "relaxed_in": "r²SCAN", "starting_structure": "a calculated one from the Alexandria database"}, "ground_state": {"method": "r²SCAN", "program": "our DFT code", "energy_above_hull_meV_per_atom": 14, "magnetic_order": "none"}, "run_times": {"this_property": ["Our DFT code, r²SCAN single point with Bader charges (14 atoms, 324 k-points): 31 s on 16 vCPUs (AMD EPYC)."]}}